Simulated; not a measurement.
{"formula": "AgCu2AsTe4", "space_group": "I-42m", "property": "electric field gradients and quadrupole couplings", "method": {"name": "r²SCAN+rVV10", "program": "dft", "known_error": "In our tests on 74 crystals, 83 quadrupole couplings of various elements lay typically 10% from the measured ones, and within 25% four times in five, though small ones can be far off."}, "notes": ["The gradients are for atoms at rest. Vzz is the tensor's principal value of largest size. A coupling is the size of eQVzz/h, for the isotope's tabulated quadrupole moment Q (Stone, IAEA, INDC(NDS)-0833, 2021).", "Spin–orbit coupling is left out, which can move the gradients at and beside Te. In our tests it moved some heavy elements' by next to nothing, and Bi's in Bi₂Se₃ by over half.", "The remaining notes are on the crystal's structure and ground state.", "r²SCAN+rVV10 puts Cu's and Ag's filled d levels too high, so such a compound's gap is typically 0.6 to 1.1 eV too narrow, and can close."], "caution": "Some of these results are doubtful; see the notes after them.", "values": {"sites": {"Ag": {"Vzz_1e21_V_per_m2": 2.26, "asymmetry": 0.0}, "Cu": {"Vzz_1e21_V_per_m2": -0.83, "asymmetry": 0.0, "Vzz_axis": "along c", "isotope": "63Cu", "quadrupole_coupling_size_MHz": 4.39, "highest_NQR_line_MHz": 2.2}, "As": {"Vzz_1e21_V_per_m2": 1.29, "asymmetry": 0.0, "isotope": "75As", "quadrupole_coupling_size_MHz": 9.73, "highest_NQR_line_MHz": 4.86}, "Te": {"Vzz_1e21_V_per_m2": 62.4, "asymmetry": 0.0}}}, "structure": {"cell": {"a": 6.131, "c": 11.72}, "sites": [["Ag", "2a", 0, 0, 0], ["Cu", "4d", 0, 0.5, 0.25], ["As", "2b", 0, 0, 0.5], ["Te", "8i", 0.243, 0.243, 0.3622]], "relaxed_in": "r²SCAN+rVV10", "starting_structure": "a calculated one from the Alexandria database"}, "ground_state": {"method": "r²SCAN+rVV10", "program": "dft", "energy_above_hull_meV_per_atom": 30, "magnetic_order": "none"}, "notes_on_the_results": {"notes": ["By Löwdin's projections, Cu's d orbitals hold 9.78 electrons, and dxy + dx²−y² − (dxz + dyz)/2 − dz² is −0.05, with z along the axis of Vzz. These counts move charge from anions to cations, so they compare only between sites with like neighbours, and to about 0.03 electron. A positive imbalance makes Vzz more positive, but uneven p orbitals, which aren't counted, often outweigh it.", "At Ag, As and Te, a coarser mesh of k-points may change the gradient by up to a quarter, or by 0.04 × 10²¹ V/m² where it is small."]}, "run_times": {"this_property": ["r²SCAN+rVV10 single point with electric field gradients, 2 runs (8 atoms): 14 s (864 k-points) and 25 s (2,025 k-points) on 16 vCPUs (AMD EPYC).", "r²SCAN+rVV10 single point (8 atoms, 432 k-points): 24 s on 4 vCPUs (AMD EPYC).", "Together these used 12 vCPU-minutes."]}}